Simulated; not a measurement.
{"formula": "Gd3AuO6", "space_group": "P-1", "property": "band gap", "method": {"name": "HSE06, without phonons or spin–orbit coupling, but for the values that name the coupling", "program": "dft", "known_error": "In our one test on a compound with trivalent Cu, Ag or Au, the mixed-valent AgO, HSE06's gap was a few tenths of an eV narrower than the measured one, though it often overstates other metals' gaps between d levels."}, "notes": ["Whether the gap is direct is judged in the zone of the magnetic cell, which is twice as large as the crystal's primitive cell and folds its bands.", "That is with the moments along c, and is only an estimate, since a magnet's band edges may be other states in the two methods.", "The remaining notes are on the crystal's structure and ground state.", "r²SCAN can choose the wrong magnetic order, or give one to a crystal that really has none."], "structure": {"cell": {"a": 3.665, "b": 5.588, "c": 7.062, "alpha": 90.45, "beta": 102.84, "gamma": 91.15}, "sites": [["Gd", "1a", 0, 0, 0], ["Gd", "2i", 0.3898, 0.4708, 0.7346], ["Au", "1b", 0, 0, 0.5], ["O", "2i", 0.1277, 0.7955, 0.2918], ["O", "2i", 0.1587, 0.3059, 0.3876], ["O", "2i", 0.4811, 0.7438, 0.9759]], "relaxed_in": "r²SCAN", "starting_structure": "a measured one from the Crystallography Open Database"}, "values": {"band_gap_eV": 3.51, "gap_type": "indirect, but nearly direct", "least_direct_gap_eV": 3.52, "band_gap_with_spin_orbit_eV": 3.49}, "ground_state": {"method": "r²SCAN", "program": "dft", "energy_above_hull_meV_per_atom": 0, "band_gap_eV": 2.23, "band_gap_with_spin_orbit_eV": 2.22, "magnetic_order": "antiferromagnetic"}, "notes_on_the_results": {"notes": ["The gap with spin–orbit coupling is HSE06's, less the 0.02 eV that the coupling takes from the gap in r²SCAN on this structure.", "In hindsight, the test on AgO probably shows no error of HSE06's."]}, "run_times": {"this_property": ["HSE06 single point with band energies (20 atoms, 24 k-points, bands at 5 k-points, spin-polarised): 49 s on 16 vCPUs (AMD EPYC)."]}}